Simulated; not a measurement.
{"formula": "AgScSe2", "space_group": "P-3m1", "property": "point defect", "of": {"defect": "interstitial H"}, "method": {"name": "r²SCAN supercell at one k-point, searched from several starting structures in PBEsol, corrected for its size, and set against HSE06's band edges", "program": "VASP 6.6.1, with our DFT code for the band edges and the permittivity, and pydefect 0.10.1 for the correction", "known_error": "Hydrogen's levels were 0.07 eV from measured ones on average in eight semiconductors; formation energies were 0.5 eV off for Schottky and Frenkel pairs, nearly all in halides, and a like calculation of neutral oxygen vacancies was 0.8 eV off."}, "notes": ["Charges from +1 to −3 were calculated, in a supercell of 48 atoms whose images lie 10.2 Å apart. There, at one mean-value k-point, away from Γ, VASP relaxed 16 defect structures with PBEsol, and then, with r²SCAN, the best at each charge that the defect held. A relaxation stops, often at its first step in the second functional, once it is predicted to gain under 4 meV more in the first or 8 meV in the second, and that gain is counted. One that runs out of steps may have up to 50 meV left. The size correction (after Kumagai and Oba) uses a static permittivity of 16 to 27 by axis.", "H₂ is taken as no richer than at 1000 K and 1 bar, and all else is at 0 K.", "The remaining notes are on the crystal's structure and ground state.", "r²SCAN puts Cu's and Ag's filled d levels too high, so such a compound's gap is typically 0.6 to 1.1 eV too narrow, and can close."], "caution": "Some of these results are doubtful; see the notes after them.", "values": {"host_band_gap_eV": 1.52, "stable_charges": [1, -1], "transition_levels": [{"charges": "+1/-1", "above_valence_band_eV": 0.74, "below_conduction_band_eV": 0.77}], "formation_energy_with_fermi_level_at_valence_band_top_eV": {"+1": 1.27, "-1": 2.76, "-2": 4.74}, "formation_energy_with_fermi_level_in_mid_gap_eV": 2.0, "growth_for_these_energies": {"favours_the_defect": "most", "chemical_potentials_from_elements_at_0_K_eV": {"H": -0.71}, "in_equilibrium_with": ["H₂ gas at 1000 K and 1 bar"]}}, "structure": {"cell": {"a": 3.896, "c": 6.627}, "sites": [["Ag", "1a", 0, 0, 0], ["Sc", "1b", 0, 0, 0.5], ["Se", "2d", "1/3", "2/3", 0.2683]], "relaxed_in": "r²SCAN", "starting_structure": "a calculated one from the Materials Project"}, "ground_state": {"method": "r²SCAN", "program": "our DFT code", "energy_above_hull_meV_per_atom": 0, "magnetic_order": "none"}, "notes_on_the_results": {"notes": ["Aligned by the mean electrostatic potential, HSE06's valence-band top lies 0.27 eV below r²SCAN's, and its conduction-band bottom 0.26 eV above r²SCAN's, whose gap is 0.98 eV with the supercell's settings. Unless it is said below, a deep level stays put while those edges move, so its depth changes by that edge's shift.", "The level (+1/−1) takes more than one electron at once (negative U), and there the charge 0 lies 0.73 eV higher by a hydrogen-like estimate.", "At a charge of +1, it has 1 Se at 1.53 Å. At a charge of −1, it has 3 Sc at 2.07 Å and 1 Se at 2.48 Å.", "At a charge of −2, where it isn't stable, the last carriers may be the band's own, which only so small a cell holds near the defect. Only its likeliest places were calculated, so a lower one may have been missed. Only the nearest neighbours are listed, so longer bonds may be left out."]}, "run_times": {"this_property": ["Our DFT code, r²SCAN single point (4 atoms, 144 k-points): 5 s on 4 vCPUs (AMD EPYC).", "Our DFT code, HSE06 single point with band energies (4 atoms, 196 k-points, bands at 3 k-points): 34 s on 16 vCPUs (AMD EPYC).", "Our DFT code, r²SCAN single point with band energies (4 atoms, 243 k-points, bands at 4 k-points): 5 s on 4 vCPUs (AMD EPYC).", "Our DFT code, r²SCAN DFPT Γ-point phonons, permittivity and Born charges with their ground state (4 atoms, 196 k-points, 405-point k-mesh for the density and further k-points of its own for the field's response): 72 s on 4 vCPUs (AMD EPYC).", "pydefect, finite-size charge corrections, 17 runs: 2 to 3 s each on 4 vCPUs (AMD EPYC), summing to 42 s.", "Its runs, timed or not, include those on the perfect crystal, and any on an element, but not those behind its hull of competing phases."]}}